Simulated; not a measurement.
{"formula": "VPt6Sn", "space_group": "P4/mmm", "property": "magnetic moments under pressure", "method": {"name": "r²SCAN, from cells of slightly less and more volume with the shape and atoms relaxed, at 0 K", "program": "dft", "known_error": "In our tests of r²SCAN on three strongly magnetic metals, the net moment's fall with pressure was within 12% of the measured one in two of them, but three times too small in YFe₂, and in 29 crystals whose d ln m/d ln V was 1 or more, another meta-GGA found no magnetic order in half, and typically differed by a factor of two in the rest."}, "notes": ["The values leave out spin–orbit coupling.", "The remaining notes are on the crystal's structure and ground state.", "r²SCAN can give a metal moments that are too large, or that the real one lacks, and can choose the wrong order."], "caution": "The crystal's structure or ground state is in some doubt; see the notes after the results.", "structure": {"cell": {"a": 3.953, "c": 7.97}, "sites": [["V", "1a", 0, 0, 0], ["Pt", "1c", 0.5, 0.5, 0], ["Pt", "1d", 0.5, 0.5, 0.5], ["Pt", "4i", 0, 0.5, 0.238], ["Sn", "1b", 0, 0, 0.5]], "relaxed_in": "r²SCAN", "starting_structure": "a calculated one from the Alexandria database"}, "values": {"log_moment_slope_with_log_volume": 1.17, "hydrostatic_bulk_modulus_GPa": 233}, "ground_state": {"method": "r²SCAN", "program": "dft", "energy_above_hull_meV_per_atom": 3, "magnetic_order": "antiferromagnetic", "kind_of_order_is_decided_in_this_method": false}, "notes_on_the_results": {"notes": ["With 2% less and more volume (steps of 0.02 in ln V), and the shape and atoms relaxed, in the same magnetic order, the pressure changes by +4.92 and −4.41 GPa, which is a bulk modulus of 233 GPa. Each 1% of volume changes a by 0.32% and c by 0.36%.", "The integral of the spin density's size, which is 0.24 μB per atom, changes by −2.30% when squeezed and by +2.37% when stretched, so d ln m/d ln V is 1.17.", "The remaining notes are on the crystal's structure and ground state.", "The magnetic order is undecided, since the lowest states are too close to rank with confidence."]}, "run_times": {"this_property": ["r²SCAN relaxation in a fixed cell, 7 runs (16 atoms, 392 k-points, spin-polarised): from 31 s (1 step) to 78 s (3 steps) on 16 vCPUs, summing to 5.9 min."]}}